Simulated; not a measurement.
{"formula": "In2O3", "crystal": "In2O3", "space_group": "Ia-3", "property": "how much a point defect lowers the lattice thermal conductivity", "of": {"defect": "Ga on In's site", "site": "8a (0, 0, 0)", "charge": 2, "unpaired_electrons": 0, "guest's_distance_from_that_site_in_r²SCAN_Å": 0.33, "masses_amu": {"Ga": 69.7, "In": 114.8}, "1e20_per_cm3_as_percent_of_the_atoms": 0.13}, "series": ["Defects on In's site in In2O3, at a charge of +2, as scatterers of heat", "Ga on In's site in In2O3, at each charge, as a scatterer of heat", "Ga on In's site in different crystals, at a charge of +2, as a scatterer of heat"], "method": {"programs": "VASP 6.6.1 for the forces, phono3py 4.13 for three-phonon scattering and the Boltzmann equation, FourPhonon 1.3 for four-phonon scattering, and our own scripts for the sum over the three lowest branches, isotope scattering (by Tamura's formula), relaxations, force constants and T-matrix", "steps": ["The defect's spin and starting structure were taken from a separate search of ours in VASP, among several structures.", "It was relaxed in r²SCAN in supercells of 80 and 160 sites, and from r²SCAN's structure in HSE06 and in PBEsol in 80, each at that method's own lattice constants, in a uniform background charge. Its distances and stretching constants are given for the large supercell in r²SCAN, and for the small one in the other two.", "In each of those, force constants were calculated for the guest and its first neighbours, and for any far-moved or spin-bearing atoms and their neighbours, by moves of ±0.02 Å, with symmetry used for equivalent atoms. In r²SCAN's small supercell that was done for the nearest 15 atoms, out to about the second neighbours, and every method takes the outer ones' part from there. In r²SCAN's large supercell it was also done for 5 atoms at the ends of the bonds beyond those that the strain weakens most, and every method takes their part from there. HSE06 and PBEsol take the change from the small supercell to the large one from r²SCAN. Further out, to about 9 Å, the change in the force constants comes from the defect's strain and the pure crystal's third-order constants.", "Each phonon's rate of scattering is the T-matrix's, which holds to all orders for one defect in an endless crystal (after Mingo and others, 2010). It's averaged over the defect's orientations, multiplied by the concentration, and added to the phonon's other rates. A rate that is given for a frequency is a weighted mean over the phonons within about 12% of it, each scaled to it as the fourth power (or within about 20% and as the square, for the pure crystal's). So near a sharp resonance it can be far from the rate at that very frequency. Mass and bonds interfere, so their separate parts don't add up to the whole. A resonance here is a frequency at which one scattering channel's phase shift rises through an odd multiple of π/2, where that channel scatters as strongly as it can. It may be sharp or very broad, and is counted only if the shift goes on by at least 0.1π before it falls back. The shifts are found with the crystal's spectrum smoothed over about 0.2% of its highest frequency, so a resonance that needs a sharper feature of that spectrum, such as a flat band's edge, isn't counted. In 200 tests on coarser grids of frequencies and wavevectors, 96% gave the same result within 3%. In the others the lowest resonance moved by up to 60%, or was found on only one grid.", "The pure crystal was relaxed in each method, at 0 K and with no thermal expansion. HSE06's was relaxed in r²SCAN with the hybrid's change in the forces and stress added, as found in a supercell of 80 atoms.", "Its harmonic force constants come from moving each atom by ±0.02 Å, in r²SCAN in a supercell of 160 atoms. HSE06's and PBEsol's are those, plus the method's own difference from r²SCAN in 80 atoms. Each supercell has one k-point, away from Γ, and a cutoff of 420 eV. The dipoles' long-range part has VASP's Born charges in PBEsol, and the electronic permittivity in r²SCAN from our DFT code. It's multiplied by 1.06 in HSE06 and 0.88 in PBEsol, as fitted to their distant force constants.", "Its third- and fourth-order constants were fitted to the forces in small, randomly shaken supercells, in r²SCAN and in PBEsol. HSE06 has no fit of its own. It takes r²SCAN's, with the third order multiplied by 1.03, the ratio of the two methods' cubic forces in one shaken supercell.", "The conductivity is the lattice's alone, with three-phonon, four-phonon and natural isotope scattering, and is a mean over directions unless one is named. Relaxation times were summed over a mesh of 343 wavevectors, except in the three lowest branches, which our own script summed over 6,000 distinct ones that crowd towards Γ. There the three- and four-phonon rates are interpolated, with the three-phonon ones near Γ calculated on meshes two and four times as fine. For longer waves than were calculated, both are taken to fall as the square of the frequency. What the full solution of the Boltzmann equation adds to the relaxation times' result was taken from a mesh of 125 wavevectors, and the tunnelling between branches was added."], "known_error": "This method missed our pass mark against measurements at 300 K. For 11 impurities that give few free carriers, r²SCAN's added thermal resistivity is typically off by a factor of 1.6, either way, where the mark was 1.5. The worst three are off by 2.5 to 3, and the conductivity itself typically by 22%. Of 21 pairs of their samples that differ clearly, 15 are in the right order. A twelfth impurity gave no result. No oxide is in that check. It's much worse for dopants that give free carriers. For five in Si, 3C-SiC and GaN, the measured added resistivity is typically four times r²SCAN's, and can be far more, probably because the carriers' own scattering is left out. So these values aren't those of a crystal with that many free carriers. The change in the force constants is cut off beyond the nearest atoms, in every method alike. Against r²SCAN's own forces for a frozen sound wave, on ten dopants, that put the bonds' part of the scattering off by about 10% in the middle of the acoustic band, and by a typical factor of 1.5 (2.7 at worst) at the lowest frequencies tested, either way. Against published calculations of 12 defects, r²SCAN's added resistivity is within 40% for nine. For three shallow dopants it's about two to four times smaller than theirs, which we haven't explained."}, "results": {"r²SCAN": {"mean_conductivity_at_300_K_without_free_carriers_W_per_m_K": {"pure": 12.9, "1e17 per cm³": 12.9, "1e18 per cm³": 12.8, "1e19 per cm³": 12.1, "1e20 per cm³": 8.85, "1e21 per cm³": 4.37}, "defects_per_cm3_that_lower_it_by": {"a tenth": 1.8e+19, "half": 3.2e+20}, "with_1e20_defects_per_cm3": {"fall_at_300_K_percent": 31, "added_thermal_resistivity_at_300_K_m_K_per_kW": 35, "conductivity_at_300_K_with_part_of_the_scattering_W_per_m_K": {"the change of mass alone": 12.7, "the change of the bonds alone": 8.79}, "other_conductivities_W_per_m_K": {"at 200 K": {"pure": 22.4, "with_defects": 12.7}, "at 400 K": {"pure": 9.29, "with_defects": 7.02}, "at 600 K": {"pure": 6.12, "with_defects": 5.1}, "with boundaries that limit free paths to 20 nm, at 300 K": {"pure": 3.85, "with_defects": 3.15}, "with boundaries that limit free paths to 100 nm, at 300 K": {"pure": 6.41, "with_defects": 4.58}, "with boundaries that limit free paths to 1000 nm, at 300 K": {"pure": 10.1, "with_defects": 6.71}}, "below_which_half_of_the_heat_is_carried_by_relaxation_times_at_300_K": {"frequency_THz": {"pure": 1.6}, "free_path_nm": {"pure": 140}}, "mean_scattering_rates_of_phonons_at_300_K_per_ns": {"0.5 THz": {"by_the_defects": 0.18, "by_their_mass_alone": 0.0024, "by_their_bonds_alone": 0.18, "in_the_pure_crystal": 4.0}, "1 THz": {"by_the_defects": 3.6, "by_their_mass_alone": 0.037, "by_their_bonds_alone": 3.6, "in_the_pure_crystal": 14}, "1.5 THz": {"by_the_defects": 30, "by_their_mass_alone": 0.19, "by_their_bonds_alone": 30, "in_the_pure_crystal": 30}, "2 THz": {"by_the_defects": 91, "by_their_mass_alone": 0.67, "by_their_bonds_alone": 93, "in_the_pure_crystal": 52}, "3 THz": {"by_the_defects": 100, "by_their_mass_alone": 7.4, "by_their_bonds_alone": 120, "in_the_pure_crystal": 110}, "4 THz": {"by_the_defects": 100, "by_their_mass_alone": 16, "by_their_bonds_alone": 99, "in_the_pure_crystal": 190}}}, "lowest_resonance": {"frequency_THz": 2.1}, "the_guest's_neighbours": [{"to": "2 O", "distance_Å": 1.88, "stretching_constant_eV_per_Å2": 9.9}, {"to": "1 O", "distance_Å": 1.91, "stretching_constant_eV_per_Å2": 11.0}, {"to": "1 O", "distance_Å": 2.07, "stretching_constant_eV_per_Å2": 0.6}, {"to": "1 O", "distance_Å": 2.1, "stretching_constant_eV_per_Å2": 0.4}, {"to": "1 O", "distance_Å": 2.43, "stretching_constant_eV_per_Å2": 0.6}], "In's_neighbours_in_the_pure_crystal": [{"to": "6 O", "distance_Å": 2.19, "stretching_constant_eV_per_Å2": 4.3}], "principal_stiffnesses_against_moving_that_atom_alone_eV_per_Å2": {"Ga": [7.2, 22.5, 24.2], "In in the pure crystal": [10.5, 19.1, 19.1]}}, "HSE06": {"mean_conductivity_at_300_K_without_free_carriers_W_per_m_K": {"pure": 12.3, "1e17 per cm³": 12.3, "1e18 per cm³": 12.2, "1e19 per cm³": 11.7, "1e20 per cm³": 8.9, "1e21 per cm³": 4.57}, "defects_per_cm3_that_lower_it_by": {"a tenth": 2.2e+19, "half": 4.1e+20}, "with_1e20_defects_per_cm3": {"fall_at_300_K_percent": 28, "added_thermal_resistivity_at_300_K_m_K_per_kW": 31, "conductivity_at_300_K_with_part_of_the_scattering_W_per_m_K": {"the change of mass alone": 12.1, "the change of the bonds alone": 8.82}, "other_conductivities_W_per_m_K": {"at 200 K": {"pure": 21.1, "with_defects": 12.9}, "at 400 K": {"pure": 8.93, "with_defects": 7.02}, "at 600 K": {"pure": 5.99, "with_defects": 5.12}, "with boundaries that limit free paths to 20 nm, at 300 K": {"pure": 3.85, "with_defects": 3.16}, "with boundaries that limit free paths to 100 nm, at 300 K": {"pure": 6.29, "with_defects": 4.62}, "with boundaries that limit free paths to 1000 nm, at 300 K": {"pure": 9.77, "with_defects": 6.82}}, "below_which_half_of_the_heat_is_carried_by_relaxation_times_at_300_K": {"frequency_THz": {"pure": 1.6}, "free_path_nm": {"pure": 130}}, "mean_scattering_rates_of_phonons_at_300_K_per_ns": {"0.5 THz": {"by_the_defects": 0.14, "by_their_mass_alone": 0.0022, "by_their_bonds_alone": 0.14, "in_the_pure_crystal": 4.2}, "1 THz": {"by_the_defects": 2.6, "by_their_mass_alone": 0.035, "by_their_bonds_alone": 2.6, "in_the_pure_crystal": 14}, "1.5 THz": {"by_the_defects": 17, "by_their_mass_alone": 0.18, "by_their_bonds_alone": 18, "in_the_pure_crystal": 32}, "2 THz": {"by_the_defects": 70, "by_their_mass_alone": 0.62, "by_their_bonds_alone": 76, "in_the_pure_crystal": 55}, "3 THz": {"by_the_defects": 120, "by_their_mass_alone": 6.8, "by_their_bonds_alone": 120, "in_the_pure_crystal": 120}, "4 THz": {"by_the_defects": 110, "by_their_mass_alone": 17, "by_their_bonds_alone": 100, "in_the_pure_crystal": 210}}}, "lowest_resonance": {"frequency_THz": 2.4}, "the_guest's_neighbours": [{"to": "2 O", "distance_Å": 1.87, "stretching_constant_eV_per_Å2": 10.0}, {"to": "1 O", "distance_Å": 1.89, "stretching_constant_eV_per_Å2": 11.8}, {"to": "1 O", "stretching_constant_eV_per_Å2": 0.2}, {"to": "1 O", "stretching_constant_eV_per_Å2": -0.6}, {"to": "1 O", "distance_Å": 2.46, "stretching_constant_eV_per_Å2": 0.7}], "In's_neighbours_in_the_pure_crystal": [{"to": "6 O", "distance_Å": 2.18, "stretching_constant_eV_per_Å2": 4.2}], "principal_stiffnesses_against_moving_that_atom_alone_eV_per_Å2": {"Ga": [6.2, 23.9, 24.6], "In in the pure crystal": [10.6, 19.2, 19.2]}}, "PBEsol": {"mean_conductivity_at_300_K_without_free_carriers_W_per_m_K": {"pure": 12.2, "1e17 per cm³": 12.2, "1e18 per cm³": 12.1, "1e19 per cm³": 11.5, "1e20 per cm³": 8.5, "1e21 per cm³": 4.26}, "defects_per_cm3_that_lower_it_by": {"a tenth": 1.9e+19, "half": 3.4e+20}, "with_1e20_defects_per_cm3": {"fall_at_300_K_percent": 30, "added_thermal_resistivity_at_300_K_m_K_per_kW": 36, "conductivity_at_300_K_with_part_of_the_scattering_W_per_m_K": {"the change of mass alone": 12.0, "the change of the bonds alone": 8.44}, "other_conductivities_W_per_m_K": {"at 200 K": {"pure": 21.1, "with_defects": 12.2}, "at 400 K": {"pure": 8.81, "with_defects": 6.72}, "at 600 K": {"pure": 5.85, "with_defects": 4.9}, "with boundaries that limit free paths to 20 nm, at 300 K": {"pure": 3.67, "with_defects": 3.0}, "with boundaries that limit free paths to 100 nm, at 300 K": {"pure": 6.1, "with_defects": 4.39}, "with boundaries that limit free paths to 1000 nm, at 300 K": {"pure": 9.62, "with_defects": 6.45}}, "below_which_half_of_the_heat_is_carried_by_relaxation_times_at_300_K": {"frequency_THz": {"pure": 1.5}, "free_path_nm": {"pure": 130}}, "mean_scattering_rates_of_phonons_at_300_K_per_ns": {"0.5 THz": {"by_the_defects": 0.19, "by_their_mass_alone": 0.0026, "by_their_bonds_alone": 0.19, "in_the_pure_crystal": 4.2}, "1 THz": {"by_the_defects": 3.8, "by_their_mass_alone": 0.041, "by_their_bonds_alone": 3.8, "in_the_pure_crystal": 14}, "1.5 THz": {"by_the_defects": 30, "by_their_mass_alone": 0.21, "by_their_bonds_alone": 31, "in_the_pure_crystal": 31}, "2 THz": {"by_the_defects": 89, "by_their_mass_alone": 0.76, "by_their_bonds_alone": 92, "in_the_pure_crystal": 56}, "3 THz": {"by_the_defects": 100, "by_their_mass_alone": 8.2, "by_their_bonds_alone": 110, "in_the_pure_crystal": 120}, "4 THz": {"by_the_defects": 98, "by_their_mass_alone": 16, "by_their_bonds_alone": 94, "in_the_pure_crystal": 190}}}, "lowest_resonance": {"frequency_THz": 2.1}, "the_guest's_neighbours": [{"to": "2 O", "distance_Å": 1.88, "stretching_constant_eV_per_Å2": 9.2}, {"to": "1 O", "distance_Å": 1.9, "stretching_constant_eV_per_Å2": 10.5}, {"to": "1 O", "stretching_constant_eV_per_Å2": 0.8}, {"to": "1 O", "stretching_constant_eV_per_Å2": 0.2}, {"to": "1 O", "distance_Å": 2.45, "stretching_constant_eV_per_Å2": 0.8}], "In's_neighbours_in_the_pure_crystal": [{"to": "6 O", "distance_Å": 2.19, "stretching_constant_eV_per_Å2": 4.2}], "principal_stiffnesses_against_moving_that_atom_alone_eV_per_Å2": {"Ga": [6.6, 21.3, 22.4], "In in the pure crystal": [9.8, 18.2, 18.2]}}}, "structure": {"host": {"cell_in_Å": {"r²SCAN": {"a": 10.176}, "HSE06": {"a": 10.151}, "PBEsol": {"a": 10.17}}, "sites_in_r²SCAN": [["In", "8a", 0.0, 0.0, 0.0], ["In", "24d", 0.2838, 0.0, 0.25], ["O", "48e", 0.0954, 0.1402, 0.6321]], "starting_structure": "a measured one from the Crystallography Open Database"}, "the_guest's_place_in_r²SCAN_as_fractions_of_the_cell": [0.01, 0.009, 0.029], "nearby_atoms_in_r²SCAN_in_Å_from_the_guest_with_x_along_a_and_y_in_the_plane_of_a_and_b": [["Ga", 0.0, 0.0, 0.0], ["O", -0.99, 1.29, 0.95], ["O", 1.27, -1.03, 0.95], ["O", -0.41, -0.6, -1.77], ["O", 1.26, 1.22, -1.11], ["O", -1.43, -1.36, 0.7], ["O", -1.27, 0.63, -1.97], ["In", -2.31, -0.13, 2.27], ["In", -0.11, -2.64, 1.91], ["In", -2.66, 2.1, -0.24], ["In", 2.07, 0.04, -2.79], ["In", -0.04, 2.49, -2.5], ["In", 2.61, -2.4, -0.14], ["In", -0.09, 2.46, 2.59], ["In", 2.8, -0.06, 2.24], ["O", 1.22, 0.85, 3.32]]}, "notes": {"on all the methods": ["These values are for this defect alone, spread at random, with no clusters or precipitates. The higher concentrations may be far more than the crystal can dissolve.", "A charged defect comes with free carriers or with other defects that balance its charge, and their own scattering is left out, as is any heat that carriers conduct. For a shallow dopant, the free carriers can scatter more than the dopant does.", "The charge's pull on the ions is included only within the supercell. In 16 tests in r²SCAN, carrying it on to 11 Å by Coulomb's law typically raised the added resistivity by about 10% (from −4 to +21%), so it's probably a little low here, unless other charges screen that pull. The rates at the lowest frequencies typically rose by half, and at most nearly threefold, while some others fell. In 56 more tests it moved the lowest resonance by over 10% in about a tenth, and at most by a factor of two.", "Spin–orbit coupling is left out.", "In r²SCAN, the added resistivity at 1e20 per cm³ changes by 3.5% without the finest mesh of wavevectors, by relaxation times, and by 0.4% if the second neighbours' own force constants come from the strain alone.", "The pure crystal's own force constants and scattering rates were calculated once beforehand, in 3,267 core-hours, which the runs below leave out.", "VASP prints its BRMIX warning once in a charged cell's first, rough run, since that starts from neutral atoms' density. That one is harmless."], "on r²SCAN": ["An atom beside the defect is held so loosely that it would move by 0.17 Å (root mean square) along its softest direction at 300 K, against 0.07 Å in the pure crystal. Harmonic force constants describe that poorly, so these values are rough."], "on HSE06": ["An atom beside the defect is held so loosely that it would move by 0.16 Å (root mean square) along its softest direction at 300 K, against 0.07 Å in the pure crystal. Harmonic force constants describe that poorly, so these values are rough."], "on PBEsol": ["An atom beside the defect is held so loosely that it would move by 0.17 Å (root mean square) along its softest direction at 300 K, against 0.08 Å in the pure crystal. Harmonic force constants describe that poorly, so these values are rough."]}, "run_times": ["r²SCAN relaxation in VASP, 2 runs (80 atoms): 441 to 1,539 s each on 16 vCPUs (AMD EPYC).", "r²SCAN force constants in VASP, 5 runs (80 atoms): 1,814 to 3,223 s each on 16 vCPUs (AMD EPYC).", "the change in the force constants, and the supercell's stability, 10 runs: 2 to 3 s each on 4 vCPUs (AMD EPYC, Intel Xeon).", "r²SCAN relaxation in VASP, 2 runs (160 atoms): 998 to 4,730 s each on 32 vCPUs (AMD EPYC, Intel Xeon).", "r²SCAN force constants in VASP, 18 runs (160 atoms): 2,115 to 6,583 s each on 32 vCPUs (AMD EPYC, Intel Xeon).", "the T-matrix, and the Boltzmann equation in phono3py, 3 runs: 271 to 331 s each on 16 vCPUs (AMD EPYC, Intel Xeon).", "the scattering's phase shifts, for any resonances, 3 runs: 103 to 123 s each on 16 vCPUs (AMD EPYC).", "HSE06 relaxation in VASP, 2 runs (80 atoms): 1,306 to 1,546 s each on 32 vCPUs (AMD EPYC).", "HSE06 force constants in VASP, 13 runs (80 atoms): 1,420 to 3,371 s each on 32 vCPUs (AMD EPYC, Intel Xeon).", "PBEsol relaxation in VASP (80 atoms): 315 s on 16 vCPUs (Intel Xeon).", "PBEsol force constants in VASP, 2 runs (80 atoms): 2,064 to 2,124 s each on 16 vCPUs (AMD EPYC)."]}